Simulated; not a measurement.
{"formula": "BaBiO3", "space_group": "Fm-3m", "property": "surface energy and work function", "of": {"face": "(2 1 1)", "terminations": ["half a plane of BaBiO, with 2 O at 0.91 Å beneath it as cut", "half a plane of BaBiO, with 2 O at 0.91 Å beneath it as cut"]}, "method": {"name": "r²SCAN on a slab", "program": "dft", "known_error": "In our r²SCAN tests, work functions were 0.2 eV too low on average and up to 0.7 (37 faces of 16 crystals), and five elements' mean surface energies within 21% of measurement; compounds' are untested."}, "notes": ["The surface stress is rough: in our test on one face of a metal, it went from 0.8 to 1.9 N/m with the mesh and the thickness.", "The cut leaves half of one plane on each side, and a face that ends in a whole plane can have very different values.", "The slab's two sides end in the same planes, but their atoms may lie differently, so its energy and stress are their means, and any pair of numbers has one for each.", "The slab is bare and stoichiometric. A learned potential (PET-OMat) chose its cut and starting positions, from which r²SCAN relaxed it, with its middle held. A reconstruction may have been missed, and no other thickness was tried.", "The values leave out spin–orbit coupling."], "caution": "Some of these results are doubtful; see the notes after them.", "values": {"mean_surface_energy_J_per_m2": 0.73, "work_function_eV": [3.4, 3.87], "mean_tensile_surface_stress_averaged_over_directions_N_per_m": 1.1, "outer_atoms_move_out_from_slab_middle_A": [{"O": -0.37, "Ba": -0.33, "Bi": -0.15}, {"Ba": -0.36, "Bi": -0.05, "O": -0.37}]}, "structure": {"cell": {"a": 8.742}, "sites": [["Ba", "8c", 0.25, 0.25, 0.25], ["Bi", "4a", 0, 0, 0], ["Bi", "4b", 0.5, 0.5, 0.5], ["O", "24e", 0.2418, 0, 0]], "relaxed_in": "r²SCAN", "starting_structure": "a calculated one from the Materials Project", "slab": {"atoms": 60, "thickness_A": 10.7, "surface_cell": {"a": 6.18, "b": 15.14, "gamma": 90.0}}}, "ground_state": {"method": "r²SCAN", "program": "dft", "energy_above_hull_meV_per_atom": 21, "magnetic_order": "none"}, "notes_on_the_results": {"notes": ["Relaxed in a learned potential, the crystal itself gains a little by distorting, which may have lowered this surface energy by up to 0.07 J/m².", "The cut breaks 21.4 Ba–O (3.09 Å) and 8.5 Bi–O (2.11 to 2.26 Å) bonds per nm², for the two new faces together.", "Another cut of this face gives 0.74 J/m², as the mean of its two sides.", "Another cut of this face, which the learned potential puts about as low or lower, wasn't calculated to the end or failed a check.", "The remaining notes are on the crystal's structure and ground state.", "The crystal lies 21 meV per atom above another structure of this formula, a measured one (COD 2100570) in space group C2/m.", "The ground state's bands, in r²SCAN, touch or overlap only slightly, and that functional can close a real gap."]}, "run_times": {"this_property": ["The learned potential PET-OMat, first guess at the structure, which DFT may not use (10 atoms): 9 s on 4 vCPUs (AMD EPYC).", "The learned potential PET-OMat, screening and relaxations of candidate slabs, 2 runs (at most 112 atoms): 62 s (1 face) and 3.3 min (8 faces) on 16 vCPUs (AMD EPYC).", "r²SCAN relaxation in a fixed cell, 3 runs (60 atoms, 18 k-points, cell with vacuum): from 2.1 min (7 steps) to 3.0 min (9 steps) on 16 vCPUs (AMD EPYC), summing to 7.5 min.", "r²SCAN single point, 4 runs: from 62 s (10 atoms, 1,332 k-points) to 2.2 min (60 atoms, 36 k-points, cell with vacuum) on 16 vCPUs (AMD EPYC), summing to 7.5 min.", "Together these used 5.2 vCPU-hours.", "These runs were for 3 cuts of its faces together."]}}